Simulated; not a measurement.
{"material": "amorphous As₂₉Sb₁₀In₉Se₅₂", "family": "selector and phase-change alloys", "design": {"base": "Se", "second": "Sb", "second_percent": 10, "third": "As", "third_percent": 29, "fourth": "In", "fourth_percent": 9}, "nominal_atomic_percent": {"As": 29.0, "In": 9.0, "Sb": 10.0, "Se": 52.0}, "method": "One cell of this glass, which learned potentials quenched from the melt and DFT then relaxed. One cell's values scatter about the glass's. The melts were cooled under a load, which was chosen to bring six trial glasses near their measured densities. So fast a quench leaves more disorder than a real glass has, and the composition may really crystallise or unmix. VASP then calculated the cells in r²SCAN+rVV10 at one k-point, without spin. A cell counts as relaxed if no force is over 0.15 eV/Å. A learned potential proposes how the ions follow a strain or a field, and directions in which it slides are pinned. That can leave one cell's modulus a fifth too high. The moduli are Voigt's averages, an upper bound. Neighbours are counted within 0.4 Å of the sum of their covalent radii but not across four-membered rings, and their means are over the atoms. The mean bond length averages each kind of bond's median. The formation energy is from the elements' crystals and molecules, whose runs had their own cutoff and k-meshes, with no correction. The electrons' responses are plain r²SCAN's. The spectrum is of independent electrons on a finer mesh, with the empty bands raised by HSE06's shift. Tauc's line is fitted where α is 100,000 to 400,000 per cm. The index is at 1550 nm, from that spectrum alone. The index leaves out the defects' absorption, below the Tauc gap or under 0.25 eV in r²SCAN. A nearly gapless cell's index can be a fifth from the others'.", "check_against_measurements": {"summary": "Against measurements on chalcogenide films and glasses, this method's mean error, and its root-mean-square error in a change, were: density 3% low and 4% (32 cases, and 1 with no value); Young's modulus 14% low and 20% (32 cases); index 7% high and 11% (18 cases); dielectric constant κ 4% high and 24% (8 cases, and 2 with no value); Tauc gap 22% low and 29% (27 cases). Over amorphous materials of all sorts, they were 1% high and 2% for 50 bond lengths, and 1% high and 13% for 53 coordination numbers. Between like materials the Tauc gap did no better than predicting no change. There were too few cases to judge dielectric constant κ. No formation energy or thermal conductivity was compared.", "properties": {"density": {"bar": "met", "least_change_taken_as_resolved": "10%"}, "Young's modulus": {"bar": "missed, with an error in a change of 20%, against a bar of 13% and 44% for predicting no change", "least_change_taken_as_resolved": "22%"}, "refractive index": {"bar": "missed, with an error in a change of 11%, against a bar of 3.5% and 22% for predicting no change", "least_change_taken_as_resolved": "13%"}, "mean bond length": {"bar": "missed, with an error in a change of 2.7% among films, against a bar of 2% and 22% for predicting no change", "least_change_taken_as_resolved": "4%"}, "mean coordination number": {"bar": "missed, with an error in a change of 13% (15% among films), against a bar of 10% and 69% for predicting no change", "least_change_taken_as_resolved": "17%"}}, "failed": {"Tauc gap, between like materials": "an error in a change of 29%, against a bar of 9% and 24% for predicting no change"}}, "atoms_in_the_cell": {"As": 29, "In": 9, "Sb": 10, "Se": 52}, "density_g_per_cm3": 4.809, "youngs_modulus_gpa": 18.404, "mean_coordination": 2.72, "mean_bond_length_angstrom": 2.549, "formation_energy_ev_per_atom": -0.172, "bulk_modulus_gpa": 15.847, "shear_modulus_gpa": 7.043, "failures": [], "structure_from_the_learned_potential": {"cubic_cell_side_angstrom": 14.307, "positions_angstrom": {"As": [[2.226, 13.745, 0.588], [14.185, 11.648, 9.448], [12.704, 7.888, 11.244], [0.628, 8.795, 10.575], [5.098, 7.956, 7.575], [0.833, 1.456, 3.319], [4.829, 11.778, 10.033], [4.74, 0.39, 6.567], [9.232, 6.98, 10.988], [1.618, 9.438, 12.749], [10.889, 4.795, 2.123], [2.907, 9.062, 8.03], [3.22, 7.51, 12.517], [0.076, 8.07, 14.087], [1.806, 2.593, 7.208], [10.44, 1.33, 11.802], [11.426, 9.555, 9.818], [10.975, 3.37, 13.068], [9.276, 8.57, 9.073], [4.916, 3.391, 12.781], [6.972, 6.092, 10.441], [1.712, 12.923, 8.278], [11.334, 2.267, 8.211], [7.426, 3.606, 12.602], [1.864, 6.629, 10.595], [11.53, 9.818, 4.153], [12.733, 10.408, 7.859], [13.897, 3.603, 3.889], [11.228, 12.461, 7.963]], "In": [[1.122, 6.31, 6.469], [13.577, 7.046, 2.904], [13.165, 0.702, 0.118], [8.479, 14.197, 0.322], [13.599, 4.597, 9.593], [7.949, 8.518, 5.108], [6.95, 0.158, 3.513], [8.054, 1.705, 6.608], [8.64, 10.971, 2.025]], "Sb": [[4.676, 9.717, 3.009], [3.692, 0.982, 10.353], [5.143, 12.368, 0.225], [5.297, 3.677, 4.703], [8.141, 10.377, 10.74], [13.663, 12.127, 2.445], [13.717, 11.811, 5.337], [9.652, 5.763, 7.241], [7.551, 4.375, 0.896], [4.343, 6.388, 1.613]], "Se": [[6.835, 13.556, 5.975], [10.39, 3.418, 6.271], [8.334, 6.013, 5.002], [10.602, 11.35, 11.115], [10.875, 13.876, 13.43], [7.134, 8.874, 2.587], [2.053, 8.706, 5.841], [0.729, 2.439, 9.327], [4.399, 1.013, 12.813], [6.14, 9.786, 6.461], [11.98, 7.582, 4.84], [1.841, 12.656, 2.7], [1.625, 1.786, 1.071], [9.301, 13.383, 2.78], [3.598, 11.42, 7.724], [7.397, 5.001, 8.37], [9.662, 10.385, 5.516], [6.174, 6.33, 14.111], [4.396, 3.872, 2.173], [5.235, 12.27, 2.837], [1.171, 5.47, 3.905], [11.664, 13.313, 5.73], [7.743, 2.641, 4.125], [4.092, 1.394, 4.405], [11.021, 4.026, 9.843], [6.151, 0.806, 1.129], [12.927, 0.504, 2.761], [5.836, 13.888, 9.517], [8.017, 1.273, 12.23], [9.444, 0.842, 8.601], [9.472, 6.108, 0.732], [12.879, 13.696, 9.253], [5.833, 8.254, 9.866], [0.45, 9.147, 1.925], [1.308, 13.509, 6.013], [12.349, 9.116, 13.251], [0.264, 5.415, 11.887], [7.684, 11.682, 13.924], [12.929, 5.373, 1.032], [13.241, 2.654, 12.778], [10.794, 9.559, 1.875], [5.664, 2.416, 7.465], [3.003, 4.691, 7.196], [13.398, 6.599, 7.987], [10.486, 2.604, 1.016], [13.928, 2.971, 6.192], [3.061, 12.416, 11.375], [4.186, 9.833, 0.487], [4.538, 3.563, 10.443], [0.371, 13.027, 13.604], [8.337, 8.564, 12.568], [2.422, 5.979, 14.237]]}}, "structure_relaxed_by_dft": {"cubic_cell_side_angstrom": 14.334, "positions_angstrom": {"As": [[2.241, 13.732, 0.551], [14.115, 11.632, 9.517], [12.706, 7.981, 11.217], [0.618, 8.881, 10.536], [5.187, 7.894, 7.767], [0.911, 1.522, 3.276], [4.801, 11.744, 10.127], [4.869, 0.282, 6.572], [9.319, 6.9, 11.043], [1.613, 9.565, 12.709], [10.877, 4.834, 2.13], [2.949, 8.991, 8.172], [3.198, 7.586, 12.608], [0.012, 8.241, 14.053], [1.779, 2.541, 7.144], [10.474, 1.344, 11.827], [11.352, 9.589, 9.788], [10.95, 3.43, 13.074], [9.222, 8.48, 9.114], [4.928, 3.428, 12.769], [7.044, 5.948, 10.585], [1.671, 12.853, 8.371], [11.398, 2.263, 8.212], [7.465, 3.545, 12.541], [1.895, 6.709, 10.625], [11.545, 9.843, 4.139], [12.713, 10.403, 7.855], [13.996, 3.685, 3.783], [11.2, 12.458, 7.864]], "In": [[1.121, 6.29, 6.495], [13.604, 7.151, 2.88], [13.219, 0.794, 0.137], [8.566, 14.161, 0.301], [13.663, 4.587, 9.63], [7.931, 8.573, 5.204], [6.978, 0.204, 3.472], [8.134, 1.726, 6.597], [8.611, 10.967, 2.075]], "Sb": [[4.552, 9.816, 2.912], [3.811, 0.99, 10.254], [5.206, 12.448, 0.178], [5.311, 3.655, 4.746], [8.032, 10.241, 10.792], [13.65, 12.193, 2.401], [13.829, 11.766, 5.295], [9.657, 5.776, 7.293], [7.533, 4.321, 0.825], [4.362, 6.386, 1.642]], "Se": [[6.996, 13.566, 5.941], [10.406, 3.433, 6.286], [8.347, 6.05, 5.057], [10.436, 11.398, 11.008], [10.965, 13.932, 13.468], [7.038, 8.919, 2.691], [2.17, 8.66, 5.95], [0.685, 2.378, 9.254], [4.381, 1.053, 12.738], [6.308, 9.775, 6.846], [12.004, 7.608, 4.856], [1.814, 12.706, 2.705], [1.662, 1.78, 1.004], [9.337, 13.381, 2.786], [3.556, 11.348, 7.816], [7.377, 5.029, 8.411], [9.695, 10.441, 5.512], [6.14, 6.298, 14.104], [4.339, 3.878, 2.253], [5.225, 12.358, 2.8], [1.219, 5.575, 3.878], [11.824, 13.342, 5.692], [7.77, 2.679, 4.113], [4.201, 1.314, 4.414], [11.061, 3.995, 9.869], [6.248, 0.823, 1.053], [12.993, 0.614, 2.791], [5.932, 13.744, 9.514], [8.029, 1.195, 12.198], [9.535, 0.79, 8.573], [9.39, 6.139, 0.783], [12.751, 13.661, 9.301], [5.771, 8.084, 10.109], [0.382, 9.315, 1.893], [1.299, 13.504, 6.122], [12.319, 9.261, 13.201], [0.323, 5.456, 11.889], [7.726, 11.65, 13.953], [12.907, 5.463, 1.022], [13.243, 2.757, 12.827], [10.755, 9.519, 1.885], [5.726, 2.303, 7.546], [2.998, 4.624, 7.176], [13.417, 6.591, 8.01], [10.461, 2.669, 1.009], [13.963, 3.015, 6.087], [3.061, 12.611, 11.395], [4.217, 9.917, 0.394], [4.433, 3.687, 10.466], [0.323, 13.053, 13.675], [8.528, 8.506, 12.659], [2.353, 6.115, 0.022]]}}, "run_times": ["melt and quench on a learned NEP in LAMMPS, and an anneal on PET-MAD-S 1.6, 6 runs (100 atoms): 881 to 911 s each on 4 vCPUs (AMD EPYC).", "r²SCAN+rVV10 relaxation in VASP, 6 runs (100 atoms): 358 to 1,137 s each on 16 vCPUs (AMD EPYC, Intel Xeon).", "r²SCAN response to a field in VASP, 4 runs (100 atoms): 1,988 to 4,661 s each on 16 vCPUs (AMD EPYC).", "r²SCAN+rVV10 force constants in VASP, with no result: 316 s on 16 vCPUs (AMD EPYC).", "r²SCAN+rVV10 elastic constants in VASP, 6 runs (100 atoms): 703 to 1,018 s each on 16 vCPUs (AMD EPYC, Intel Xeon).", "HSE06 levels in VASP, 4 runs (100 atoms): 167 to 285 s each on 16 vCPUs (AMD EPYC, Intel Xeon).", "r²SCAN optical spectrum in VASP, 4 runs (100 atoms): 319 to 859 s each on 16 vCPUs (AMD EPYC, Intel Xeon).", "r²SCAN+rVV10 force constants in VASP, 3 runs (100 atoms): 540 to 1,386 s each on 16 vCPUs (AMD EPYC, Intel Xeon)."]}